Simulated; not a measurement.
{"step": "SiH3CH3* → SiH2CH3* + H*", "covered_by": "PF3*, 5 in the cell, or 4.0 a nm²", "face": "tetragonal MoSi₂(112)", "about": "Part of a network of reactions for the thermal atomic layer deposition of MoSi2 on itself. The slab was cut from the crystal at rev-vdW-DF2's lattice (a = 3.215, c = 7.867 Å), and is 8.3 Å thick, with its lowest 57% of atoms held and Si outermost. In rev-vdW-DF2 it had the lowest surface energy of 19 endings of 9 low-index faces that aren't polar, each in its smallest cell, at chemical potentials midway between those of the film's equilibria with its two neighbouring solids. In rev-vdW-DF2's tests of this slab with Cl, CO and an adatom, a finer k-mesh than the energies' moved an energy of adsorption by up to 0.02 eV (1.8%), a wider cell (where the site was the same) by 0.03 eV (2.3%), and more held layers by 0.09 eV (7.4%), where the percentages are of those energies' mean size. Its outer atoms shift off their symmetric places, in patterns that lie within 0.02 eV a cell of one another. The film is taken to be this form of the crystal, though it may grow in another, or be amorphous.", "method": "Plane-wave PAW DFT in our DFT code. rev-vdW-DF2 made the structures and vibrations, from starts that learned potentials proposed, and r²SCAN+rVV10, optB88-vdW and RPBE are single points on those structures. optB88-vdW is close kin to rev-vdW-DF2, so their agreement shows little. RPBE has no dispersion, so it binds large fragments too weakly, to the slab and to each other. A star marks what is adsorbed. Energies are electronic, with no zero-point energy unless they say so. PET-MAD ran with D3 dispersion. The slab is Mo24Si60, with its lowest 48 atoms held, in a cell of 1.24 nm² by 25 Å, with a dipole correction. Its k-mesh is 2×2 shifted for structures and 3×3 for energies, which are extrapolated from a Gaussian smearing of 0.2 eV. Each energy had a search for lower electronic states. rev-vdW-DF2's also tested for a magnet, and the other methods have spin only where it found one. In a bond or a structure the slab's atoms are marked (s) and the layer's (l), and z is from the slab's highest atom under the layer alone. Atoms count as bonded within 1.22 times the sum of their covalent radii plus 0.1 Å, and hollows of different stacking aren't told apart. Wavenumbers are with the slab held still, so by the reduced mass the stretch of a bond to one of its atoms is too low, by up to about half where that atom is much the lighter. The layer is held still too, so the stretch of a heavy atom's bond to one of its light atoms can be several times too low. The layer's copies are spectators, and whatever the equation names is added to them. Every structure has that same count, which stay whole on the slab but are arranged anew, and its energy is taken against the layer alone, as its own search arranged it, which needn't be the lowest way. What is added can squeeze the spectators into the rest of a small cell, which can cost more than on a wide face at this coverage. Only a metal atom that is added, bare or in a complex, may bond to spectators, and not if one of its ligands is their like. Any other bond to one counts as another species, and so as another step. Whether such a layer would form, or last at a process's temperature, isn't tested here. Each reactant and product is at its lowest found, in a cell of its own with the whole layer. But SiH3CH3* was sought by landing the free molecule, so a lower form may lie behind a barrier. A path may pass through such a form, and the values still count from the given one.", "the_layer_alone_in_rev-vdW-DF2": {"copies_by_their_bonds": {"P to 1 Si": 3, "P to 1 Mo and 1 Si": 2}}, "search": "The learned potential PET-MAD began 18 scans and 40 guesses with the bonds half made, tried tops in 96 further arrangements of the spectators, and refined the lowest. DFT tried 4 of its lowest paths, and a lower one may exist. Moves between sites, of the spectators too, are taken to be faster than the step.", "known_errors": ["Against 15 barriers of small molecules on Ru, Rh, Ir and NiAl, derived from measurements (three are those of functionals that match molecular beams, one of them RPBE), the mean absolute error was 0.41 eV (46% of the mean size) in rev-vdW-DF2, 0.50 (55%) in r²SCAN+rVV10, 0.35 (39%) in optB88-vdW and 0.16 (18%) in RPBE. On average rev-vdW-DF2 put the 7 from the gas 0.56 eV (77%) too low, the 5 splittings on the surface 0.29 eV (31%) too low and the 3 recombinations 0.28 eV (22%) too high. In rev-vdW-DF2, 29 differences between them of over 0.2 eV (0.87 on average) were 58% off, and 86% had the right sign. So rev-vdW-DF2 missed our pass mark (0.2 eV and 25%, with differences under 50% off and 85% right in sign). RPBE met it. Trends between faces are barely tested. No measured case had a halogen, a precursor or a large ligand, or was on Mo or a silicide.", "That check is of clean faces. Among spectators only two values were checked, water's binding among O on Ru and CO's barrier to burning among O on Rh (with 0.44 of a layer, against the measured 0.5), and the mean absolute error was 0.18 eV (20% of the mean size) in rev-vdW-DF2, 0.33 (37%) in r²SCAN+rVV10, 0.18 (21%) in optB88-vdW and 0.27 (30%) in RPBE. These are too few for a pass.", "A lower arrangement may exist. A fragment that is no step's reactant has seldom had such a start.", "Of 161 random states and tops on covered faces, a search twice as long from another seed found one lower by over 0.1 eV for 29 (18%), by 1.12 eV at most, and only a higher one for 25. It found one for 1 of the 2 that had none.", "In 14 random cases with no spin in the narrower cells, VASP's r²SCAN+rVV10 gave the saddles' heights over their two ends within 0.008 eV of this program's on average (1.0% of their mean size), and 0.04 eV at worst."], "outcome": "On the lowest proposed path DFT couldn't converge this step's saddle, so the barrier is only an estimate, which may be too high or too low. The top is no stationary point: DFT relaxed it with its reacting coordinates held where PET-MAD's path was highest, and with springs on any other bond within the adsorbate that was about to part. ", "top_above_the_reactants_eV": {"clean": {"rev-vdW-DF2": 0.37, "r²SCAN+rVV10": 0.36, "optB88-vdW": 0.45, "RPBE": 0.51}}, "top_above_the_free_molecule_eV": {"clean": {"rev-vdW-DF2": 0.05, "r²SCAN+rVV10": 0.05, "optB88-vdW": 0.07, "RPBE": 0.65}}, "top_above_the_products_eV": {"clean": {"rev-vdW-DF2": 1.44, "r²SCAN+rVV10": 1.6, "optB88-vdW": 1.51, "RPBE": 1.6}}, "reaction_energy_eV": {"covered": {"rev-vdW-DF2": -1.18, "r²SCAN+rVV10": -1.3, "optB88-vdW": -1.33, "RPBE": -0.7, "range": "0.63 eV, 56% of their mean size (0.15 eV without RPBE)", "signs": "agree"}, "clean": {"rev-vdW-DF2": -1.07, "r²SCAN+rVV10": -1.24, "optB88-vdW": -1.06, "RPBE": -1.1}}, "in_rev-vdW-DF2": {"apart": {"SiH3CH3*": "H to 1 Si", "SiH2CH3*": "Si to 1 Si", "H*": "H to 1 Si"}, "at_the_top": {"bonds_to_the_slab_Å": {"Si5–Si(s)": [2.49], "H6–Si(s)": [1.73]}, "own_bonds_Å": {"C1–H2": 1.1, "C1–H3": 1.1, "C1–H4": 1.1, "C1–Si5": 1.88, "Si5–H6": 1.77, "Si5–H7": 1.49, "Si5–H8": 1.49}, "bader_charge_e": -0.13, "bader_charges_e": {"C1": -0.7, "H2": 0.02, "H3": 0.03, "H4": 0.03, "Si5": 2.29, "H6": -0.55, "H7": -0.62, "H8": -0.63}, "work_function_eV": {"the_layer_alone": 4.79, "with_it": 4.49}, "wavenumbers_cm-1": "380i 61 95 129 147 172 331 445 575 659 678 802 830 882 905 1215 1228 1391 1398 2151 2177 2944 3022 3046", "to_the_nearest_spectators_Å": ["H4–F(l) 2.47", "H2–F(l) 2.85", "Si5–F(l) 3.32"], "structure_Å": "C1 0.00 0.00 3.08; H2 -0.94 0.12 2.52; H3 -0.24 -0.26 4.12; H4 0.54 0.96 3.06; Si5 1.07 -1.38 2.37; H6 2.02 -1.96 1.00; H7 2.28 -1.49 3.23; H8 0.33 -2.67 2.35; Si(s) 1.33 -0.76 -0.03; F(l) -0.34 3.02 2.02; F(l) -3.09 1.91 1.98; F(l) 4.31 -1.76 1.78"}}, "notes": ["SiH3CH3* is bound differently on the clean face (no bond to the slab), so the two faces' values are of unlike states.", "The two faces' tops are bound in unlike ways, so their difference includes a change of path.", "In RPBE the reactant lies above the free molecule at this structure, so barriers and rates from that state mean little there."], "doubts": ["Some of these results are doubtful; see the notes after them."], "notes_on_the_results": {"doubts": ["SiH3CH3*, with the layer, moves an atom of the slab by about 1.22 Å, so it doesn't simply lie on the face as that was cut.", "SiH2CH3*, with the layer, moves an atom of the slab by about 1.27 Å, so it doesn't simply lie on the face as that was cut.", "In rev-vdW-DF2 3 of 5 starts of SiH2CH3* didn't stay as they were. The lowest of those bonded to a spectator, or changed or pushed off one, 0.15 eV above the given state.", "H*, with the layer, moves an atom of the slab by about 0.87 Å, so it doesn't simply lie on the face as that was cut.", "In rev-vdW-DF2 1 of 3 starts of H* didn't stay as they were. The lowest of those moved an atom of the surface by 2.1 Å, 0.18 eV below the given state, which may be short-lived.", "The top, with the layer, moves an atom of the slab by about 1.32 Å, so it doesn't simply lie on the face as that was cut."]}, "run_times": ["a search for a fragment's layers with the learned potential PET-MAD (112 atoms): 2,084 s on 16 vCPUs (AMD EPYC).", "anneals by molecular dynamics, and relaxations with a learned potential, and not DFT (104 atoms): 115 s on one shared H100.", "relaxations with a learned potential, and not DFT (104 atoms): 2 s on one shared H100.", "rev-vdW-DF2 relaxation of a slab in our DFT code, 5 runs (104 atoms): 133 to 426 s each on 16 vCPUs (AMD EPYC).", "rev-vdW-DF2 single point on a slab in our DFT code, with a search for lower electronic states, 5 runs (104 to 112 atoms): 20 to 245 s each on 16 vCPUs (AMD EPYC).", "a search for a fragment's poses with the learned potential PET-MAD (92 atoms): 334 s on 16 vCPUs (AMD EPYC).", "a search for a step's saddles with the learned potential PET-MAD, 2 runs (92 to 112 atoms): 1,771 to 2,032 s each on 16 vCPUs (AMD EPYC, Intel Xeon).", "a search for a fragment's poses among spectators with the learned potential PET-MAD (112 atoms): 562 s on 16 vCPUs (AMD EPYC).", "rev-vdW-DF2 search for a saddle and its ends in our DFT code, with the learned potential PET-MAD choosing the steps (112 atoms): 5,035 s on 16 vCPUs (Intel Xeon).", "r²SCAN+rVV10 single point on a slab in our DFT code, with a search for lower electronic states, 3 runs (104 to 112 atoms): 154 to 388 s each on 16 vCPUs (AMD EPYC, Intel Xeon).", "optB88-vdW single point on a slab in our DFT code, with a search for lower electronic states, 3 runs (104 to 112 atoms): 31 to 188 s each on 16 vCPUs (AMD EPYC, Intel Xeon).", "RPBE single point on a slab in our DFT code, with a search for lower electronic states, 3 runs (104 to 112 atoms): 51 to 92 s each on 16 vCPUs (AMD EPYC).", "rev-vdW-DF2 force constants of an adsorbate by finite differences in our DFT code, 2 runs (112 atoms): 297 to 388 s each on 16 vCPUs (AMD EPYC)."]}